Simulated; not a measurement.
{"formula": "NiAl2S4", "space_group": "R-3m", "property": "relaxed structure and formation energy", "method": {"name": "r²SCAN+rVV10", "program": "dft", "known_error": "On layered crystals in our tests, it missed measured formation enthalpies by 0.08 eV per atom and volumes by 1.9% on average. Its competing phases and elements may have used any of our builds. Put on one zero, their energies agreed within 0.13 meV per atom in nine of ten, but about one magnetic run in fifty ended in another state."}, "notes": ["A learned potential took the relaxation's first steps, and DFT finished it. No distortion of lower symmetry was looked for, except any that an order of spins or orbitals brings, so the crystal may be unstable against one.", "The hull is built from a list of measured and predicted phases of these elements, in the same method. Most of those were relaxed by a learned potential and then loosely by DFT, which in a few left the potential's cell as it was.", "In our tests the cohesive energies of 22 transition metals missed by 0.4 eV per atom on average, and a compound carries its elements' errors in proportion.", "A label such as S1 counts that element's sites, in the structure's order.", "The formation energy is relative to ferromagnetic fcc Ni, fcc Al and orthorhombic S₈.", "Its gap is called direct or indirect in the zone of the magnetic cell, which is 4 times as large as the crystal's primitive cell and folds its bands.", "Without a U, the gap in r²SCAN+rVV10 of a compound with moments on an open d shell can be several times too narrow.", "r²SCAN+rVV10 can choose the wrong magnetic order, or give one to a crystal that really has none."], "caution": "Some of these results are doubtful; see the notes after them.", "values": {"formation_energy_eV_per_atom": -1.03, "energy_above_hull_meV_per_atom": 14, "cohesive_energy_eV_per_atom": 4.56, "band_gap_eV": 1.17, "gap_is_direct": false, "least_direct_gap_eV": 1.28, "density_g_per_cm3": 2.96, "volume_Å3_per_atom": 19.28, "magnetic_order": "antiferromagnetic", "kind_of_order_is_decided_in_this_method": true, "net_moment_μB_per_formula_unit": 0.0, "dimensions_of_bonding": 2, "is_polar": false, "nearest_neighbours_Å": {"Al–S": 2.17, "Ni–S": 2.41}, "neighbours": {"Ni": "6 S at 2.41 Å [NiS₆ octahedron, angles 83 to 97°]", "Al": "4 S (1 at 2.17 and 3 at 2.30 Å) [AlS₄ tetrahedron, angles 103 to 116°]", "S1": "3 Al at 2.30 Å", "S2": "1 Al at 2.17 Å and 3 Ni at 2.41 Å"}, "shortest_distances_of_other_pairs_Å": {"Ni–Ni": 3.6, "Al–Al": 3.6, "Ni–Al": 3.98}, "lowest_mixture_of_other_formulas": [{"formula": "Al2S3", "space_group": "I4_1/amd", "share_of_atoms": 0.714, "formation_energy_eV_per_atom": -1.26, "structure_is_from": "the Materials Project"}, {"formula": "NiS", "space_group": "P6_3/mmc", "share_of_atoms": 0.286, "formation_energy_eV_per_atom": -0.506}], "energy_above_that_mixture_meV_per_atom": 14}, "structure": {"cell": {"a": 3.598, "c": 36.116}, "sites": [["Ni", "3a", 0, 0, 0], ["Al", "6c", 0, 0, 0.2394], ["S", "6c", 0, 0, 0.1215], ["S", "6c", 0, 0, 0.2996]], "relaxed_in": "r²SCAN+rVV10", "before_relaxation": {"source": "a calculated one from the Alexandria database", "space_group": "R-3m", "cell": {"a": 3.616, "c": 38.467}, "sites": [["Ni", "3a", 0, 0, 0], ["Al", "6c", 0, 0, 0.2453], ["S", "6c", 0, 0, 0.1145], ["S", "6c", 0, 0, 0.3023]]}}, "notes_on_the_results": {"notes": ["Through its 6 S, Ni shares edges with 6 Ni, and corners with 6 Al. Through its 4 S, Al shares corners with 3 Ni and 6 Al (Al–S–Al 103°).", "The strongest bonds, judged by their lengths, form layers, and the shortest contact between those is S–S at 3.87 Å.", "Another structure of this formula, one built by analogy with a form of MnAl₂S₄, in space group Imma, lies 18 meV per atom above the crystal.", "A non-collinear magnetic order, of which none was calculated, is likely to be lower.", "In its magnetic order, a distortion shifts atoms by up to 0.01 Å, which is averaged out in the structure that is given. Before that averaging, Ni has 6 S (1 at 2.39, 4 at 2.41 and 1 at 2.42 Å)."]}, "run_times": {"relaxation_and_ground_state": ["The learned potential PET-OMat, first guess at the structure, which DFT may not use (7 atoms): 9 s on 4 vCPUs (AMD EPYC).", "r²SCAN+rVV10 single point, 8 runs: from 6 s (7 atoms, 100 k-points, spin-polarised) to 16 s (7 atoms, 256 k-points, spin-polarised, light settings) on 4 vCPUs, summing to 90 s.", "r²SCAN+rVV10 single point, 4 runs (spin-polarised, light settings): from 7 s (14 atoms, 64 k-points) to 16 s (28 atoms, 64 k-points) on 16 vCPUs (Intel Xeon), summing to 44 s.", "r²SCAN+rVV10 relaxation, 5 runs (spin-polarised): from 7 s (14 atoms, 169 k-points, 2 steps) to 33 s (28 atoms, 40 k-points, 5 steps) on 16 vCPUs (Intel Xeon), summing to 95 s.", "r²SCAN+rVV10 single point with band energies, 3 runs (28 atoms, 80 k-points, spin-polarised): from 16 s (bands at 15 k-points) to 49 s (bands at 25 k-points) on 16 vCPUs, summing to 98 s.", "Together these used 70 vCPU-minutes."]}}